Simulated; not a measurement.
{"formula": "Ba2Ag5Ga5", "space_group": "Amm2", "property": "orbital make-up of the electronic states", "method": {"name": "r²SCAN, with Löwdin's projections of the states", "program": "our DFT code", "known_error": "In our tests on 61 crystals, our DFT code and VASP agreed within 0.05 eV on a centre and 1 point on a share nine times in ten, but another choice of orbitals often changes a share by 10 to 60% of itself, and typically moves a centre by 0.1 eV, or by 0.3 for an early metal's d and 0.7 for a metal's p."}, "notes": ["Our DFT code projects the states on free atoms' orbitals, made orthogonal by Löwdin's method, and our own script averages over energy, so counts and shares are approximate.", "A shell's centre is the mean energy of the middle 80% of its filled states, over all its element's atoms, and its marks are the means around their 10% and 90% points. Its count includes its share of the bonds, so a formally empty shell has one too.", "Energies are from the Fermi level, and states are counted down to −12 eV, or −17 for Ba 5p, Ga 4s and Ga 4p. A shell may have gaps between its marks, so its centre is a mean and needn't be a level. Weight in a distant band can pull a mark far out, and the centre too.", "Densities of states are of both spins, and are converged to about 5%, except beside narrow peaks and in dips. Those at the Fermi level are averaged over about 0.1 eV, so beside a steep edge they take in its tail.", "The rest of the states lies in shells that aren't named, such as most elements' outer s, or in no orbital, as between the atoms. Most metals' empty p shells aren't projected on, so their neighbours' counts and shares take in part of that weight.", "The empty d shell of Ba is projected on for the shares, and not for the counts.", "The d shell of Ba is wide enough to take in part of the neighbours' states, so its weight at the Fermi level can be too high.", "These states are calculated without spin–orbit coupling, which would split Ba 5p."], "structure": {"cell": {"a": 5.535, "b": 10.887, "c": 8.775}, "sites": [["Ba", "2a", 0, 0, 0], ["Ba", "2b", 0.5, 0, 0.3541], ["Ag", "2a", 0, 0, 0.6065], ["Ag", "4d", 0, 0.1972, 0.3912], ["Ag", "4e", 0.5, 0.1889, 0.9467], ["Ga", "2b", 0.5, 0, 0.7527], ["Ga", "8f", 0.2503, 0.2064, 0.6663]], "relaxed_in": "r²SCAN", "starting_structure": "a calculated one, made by putting other elements into a structure from the Materials Project or the Crystallography Open Database and relaxing it with the learned potential PET-OMat"}, "values": {"filled_shells": {"Ba 5p": {"electrons_per_atom": 6.0, "centre_eV": -14.07, "lower_mark_eV": -14.2, "upper_mark_eV": -13.7}, "Ag 4d": {"electrons_per_atom": 9.8, "centre_eV": -5.28, "lower_mark_eV": -6.1, "upper_mark_eV": -4.4}, "Ga 4s": {"electrons_per_atom": 1.2, "centre_eV": -6.55, "lower_mark_eV": -9.4, "upper_mark_eV": -1.8}, "Ga 4p": {"electrons_per_atom": 2.6, "centre_eV": -3.11, "lower_mark_eV": -7.6, "upper_mark_eV": -0.5}}, "states_at_the_fermi_level_per_eV_per_atom": 0.33, "mean_states_per_eV_per_atom_in_ranges_from_the_fermi_level": {"−1.5 to 0 eV": 0.38, "−0.3 to 0 eV": 0.34, "0 to 0.3 eV": 0.34, "0 to 1.5 eV": 0.33}, "shares_at_the_fermi_level_percent": {"Ga 4p": 40, "Ba 5d": 29, "Ga 4s": 8, "Ag 4d": 6, "the rest": 17}, "states_at_the_fermi_level_per_eV_per_atom_of_its_element": {"Ba 5d": 0.57, "Ag 4d": 0.051, "Ga 4s": 0.064, "Ga 4p": 0.31}}, "ground_state": {"method": "r²SCAN", "program": "our DFT code", "energy_above_hull_meV_per_atom": 31, "magnetic_order": "none"}, "notes_on_the_results": {"notes": ["Within 1.5 eV of the Fermi level the density of states, per eV and atom and averaged over about 0.1 eV, is highest (0.49) at −0.55 eV. It stays above half of that from −2.88 to +0.88 eV, which reaches beyond those 1.5 eV. Within 1.5 eV of the Fermi level it is lowest (0.23) at +0.95 eV."]}, "run_times": {"this_property": ["Our DFT code, r²SCAN single point with density of states, 2 runs (12 atoms, 175 k-points, 1,200-point k-mesh for the density of states): 61 to 81 s each on 16 vCPUs (AMD EPYC).", "Of these, the runs added for the analysis of the shells (methods run: r²SCAN) used 22 vCPU-minutes.", "Of these, the runs added for the analysis of the Fermi level (methods run: r²SCAN) used 16 vCPU-minutes.", "A calculation may also rest on runs that weren't added for it."]}}